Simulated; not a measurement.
{"formula": "La2TiVS6", "space_group": "P2_1/c", "property": "dielectric response", "method": {"name": "r²SCAN finite displacements for the vibrations and the Born charges, by forces and Berry phases, and PBEsol+U (U = 2.4 eV on V) perturbation theory for the electronic permittivity, at 0 K, in its magnetic order", "program": "dft", "known_error": "In our tests on magnetic insulators, nearly all with a U, PBEsol's electronic permittivity on its own structures was typically 17% above the measured one (17 crystals, whose mean errors ran from 5 to 40%), and in CrN, where it stood in as it does here, both permittivities were about 35% above those of one measured film."}, "notes": ["The indices and the reflectance, at normal incidence, hold well below the gap and above the vibrations, and the polarisability is by Clausius and Mossotti's relation. A single permittivity is a mean over directions, and the single index and the reflectance follow from the mean electronic permittivity. The principal indices are listed lowest first, and the birefringence is their spread.", "Tensors have x along a and y in the plane of a and b, and a Born tensor is that of the atom at its site's listed position, with a row for each direction of the field. An element's sites are numbered in the structure's order.", "The listed frequencies are harmonic, at Γ and transverse, with each degenerate set given once. Stability away from Γ wasn't calculated.", "The remaining notes are on the crystal's structure and ground state.", "r²SCAN can choose the wrong magnetic order, or give one to a crystal that really has none."], "caution": "Some of these results are doubtful; see the notes after them.", "structure": {"cell": {"a": 6.416, "b": 7.034, "c": 11.297, "beta": 124.05}, "sites": [["La", "4e", 0.2847, 0.0948, 0.7507], ["Ti", "2a", 0, 0, 0], ["V", "2d", 0.5, 0, 0.5], ["S", "4e", 0.1471, 0.0169, 0.2482], ["S", "4e", 0.2302, 0.6957, 0.0494], ["S", "4e", 0.3631, 0.1885, 0.0488]], "relaxed_in": "r²SCAN", "starting_structure": "a calculated one from the Alexandria database"}, "values": {"static_permittivity": 40.3, "electronic_permittivity": 13.5, "ionic_permittivity": 26.8, "refractive_index": 3.67, "principal_refractive_indices": [3.521, 3.729, 3.767], "birefringence": 0.246, "reflectance_below_the_gap": 0.327, "electronic_polarisability_Å3_per_formula_unit": 40.7, "static_permittivity_tensor": [[39.0, 0, 0.2], [0, 47.7, 0], [0.2, 0, 34.1]], "electronic_permittivity_tensor": [[12.4, 0, 0.2], [0, 13.9, 0], [0.2, 0, 14.2]], "born_charges_e": [{"site": "La", "mean": 4.37, "tensor": [[4.33, -0.26, 0.15], [-0.22, 4.46, -0.04], [-0.07, -0.39, 4.34]]}, {"site": "Ti", "mean": 8.05, "tensor": [[7.34, -1.61, 1.26], [0.48, 8.36, -0.15], [-1.49, 0.33, 8.44]]}, {"site": "V", "mean": 0.51, "tensor": [[0.44, 0.28, 0.83], [-0.92, 0.99, 0.18], [-1.01, 0.6, 0.1]]}, {"site": "S1", "mean": -2.88, "tensor": [[-2.59, -0.27, 0.02], [-0.51, -2.03, -0.13], [1.35, -0.52, -4.01]]}, {"site": "S2", "mean": -2.87, "tensor": [[-2.32, 1.28, -0.81], [0.51, -4.05, 0.8], [-0.18, 0.27, -2.23]]}, {"site": "S3", "mean": -2.9, "tensor": [[-3.3, -0.22, -0.41], [-0.91, -3.05, -0.31], [0.15, 0.02, -2.37]]}], "infrared_active_frequencies_cm-1": [56, 73, 78, 104, 106, 113, 122, 129, 138, 149, 154, 169, 176, 181, 183, 191, 194, 200, 207, 210, 214, 221, 224, 244, 247, 267, 278, 279, 284, 292, 297, 326, 327], "permittivity_that_each_adds": [2.74, 0.01, 0.12, 0.45, 0.71, 0.25, 2.17, 0.26, 0.01, 4.45, 3.79, 0.16, 3.38, 0.74, 0.51, 0.42, 0.1, 0.45, 0.06, 0.55, 0.73, 0.93, 0.61, 1.03, 0.7, 0.16, 0.05, 0.03, 0.01, 0.23, 0.21, 0.0, 0.75], "other_optical_frequencies_cm-1": [73, 82, 91, 95, 111, 115, 158, 169, 181, 184, 196, 202, 213, 227, 248, 254, 257, 274, 280, 286, 286, 316, 343, 352], "highest_polar_longitudinal_frequency_cm-1": 372}, "ground_state": {"method": "r²SCAN", "program": "dft", "energy_above_hull_meV_per_atom": 0, "magnetic_order": "antiferromagnetic"}, "notes_on_the_results": {"notes": ["Perturbation theory here doesn't take r²SCAN with spin, so the electronic permittivity is PBEsol+U's, on the same structure. HSE06 gave no electronic permittivity. The response to a field didn't converge with the k-points of our usual mesh, and no finer one was run. So PBEsol stood in for HSE06, with a U of 2.4 eV on V. In our tests PBEsol+U's value was 8 to 34% above HSE06's in seven magnets, and 81% in one with a narrow gap, so it doesn't compare well with another crystal's in HSE06.", "Of the 26.8 that the ions add to the mean permittivity, 4.45 comes from the vibration at 149 cm⁻¹ (kinetic energy 65% S and 29% Ti), 3.79 from that at 154 cm⁻¹ (57% S and 33% Ti) and 3.38 from that at 176 cm⁻¹ (58% S and 30% Ti). The lowest vibration that adds 0.1 or more is at 56 cm⁻¹ (63% La, 21% Ti and 15% S), and adds 2.74. The polar vibrations' mean frequency, weighted by what each adds and taken over inverse squares, is 121 cm⁻¹.", "The lowest optical vibration's kinetic energy is 63% La, 21% Ti and 15% S, and the highest one's 100% S.", "With so narrow a gap the electronic permittivity can be far off.", "The structure's symmetry forbids piezoelectricity.", "For comparison, the crystal was relaxed again and calculated wholly in PBEsol, with a U of 2.4 eV on V. Its volume there is 3.7% smaller. Its gap on the k-mesh is then 0.48 eV. That gives a mean electronic permittivity of 14.05 and a static one of 38.3, with the lowest vibration at 59 cm⁻¹. That relaxation, and any run in PBEsol with phonons or Berry phases, count in this record's times, but not in its values.", "A separate calculation in HSE06, on the structure that is given, and free to go on to a finer k-mesh, gave a mean electronic permittivity of 9.12. HSE06 was usually the nearer to measurement in our tests on magnets, so this record's electronic permittivity and indices may be too high by more than its known error says. But with so narrow a gap HSE06's can be far off too.", "The remaining notes are on the crystal's structure and ground state.", "Without a U, the gap in r²SCAN of a compound with moments on an open d shell can be several times too narrow."]}, "run_times": {"this_property": ["r²SCAN finite-difference Γ-point phonons with their ground state (20 atoms, 96 k-points, spin-polarised): 36 min on 16 vCPUs (Intel Xeon).", "r²SCAN single point with Berry-phase polarisation, 31 runs (20 atoms, 144 k-points, spin-polarised): 53 s to 3.2 min each on 16 vCPUs, summing to 60 min.", "HSE06 single point (20 atoms, 24 k-points, spin-polarised): 81 s on 16 vCPUs (Intel Xeon).", "HSE06 DFPT permittivity and Born charges with their ground state (20 atoms, 24 k-points, spin-polarised): 36 min on 32 vCPUs (Intel Xeon).", "PBEsol+U single point, 6 runs (20 atoms, spin-polarised): from 17 s (18 k-points, light settings) to 44 s (24 k-points) on 4 vCPUs (Intel Xeon), summing to 2.5 min.", "PBEsol+U single point, 3 runs (20 atoms, spin-polarised): from 30 s (96 k-points) to 49 s (128 k-points) on 16 vCPUs (Intel Xeon), summing to 2.0 min.", "PBEsol+U search for the lowest filling of the orbitals, 3 runs (20 atoms, 8 k-points, spin-polarised, light settings): 19 to 80 s each on 4 vCPUs (Intel Xeon), summing to 2.0 min.", "PBEsol+U single point with band energies, 4 runs (20 atoms, 96 k-points, spin-polarised): from 39 s (bands at 58 k-points) to 3.4 min (bands at 92 k-points) on 16 vCPUs (Intel Xeon), summing to 6.8 min.", "PBEsol+U DFPT permittivity and Born charges with their ground state (20 atoms, 96 k-points, further k-points of its own for the field's response, spin-polarised): 8.9 min on 16 vCPUs (Intel Xeon).", "PBEsol+U relaxation (20 atoms, 54 k-points, spin-polarised, 5 steps): 27 s on 16 vCPUs (Intel Xeon).", "PBEsol+U DFPT Γ-point phonons, permittivity and Born charges with their ground state (20 atoms, 96 k-points, further k-points of its own for the field's response, spin-polarised): 13 min on 16 vCPUs (AMD EPYC).", "Together these used 54 vCPU-hours."]}}